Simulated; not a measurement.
{"formula": "Mg2Pd8Pt3", "space_group": "P-1", "property": "orbital make-up of the electronic states", "method": {"name": "r²SCAN, with Löwdin's projections of the states", "program": "our DFT code", "known_error": "In our tests on 61 crystals, our DFT code and VASP agreed within 0.05 eV on a centre and 1 point on a share nine times in ten, but another choice of orbitals often changes a share by 10 to 60% of itself, and typically moves a centre by 0.1 eV, or by 0.3 for an early metal's d and 0.7 for a metal's p."}, "notes": ["Our DFT code projects the states on free atoms' orbitals, made orthogonal by Löwdin's method, and our own script averages over energy, so counts and shares are approximate.", "A shell's centre is the mean energy of the middle 80% of its filled states, over all its element's atoms, and its marks are the means around their 10% and 90% points. Its count includes its share of the bonds, so a formally empty shell has one too.", "Energies are from the Fermi level, and states are counted down to −12 eV. A shell may have gaps between its marks, so its centre is a mean and needn't be a level. Weight in a distant band can pull a mark far out, and the centre too.", "Densities of states are of both spins, and are converged to about 5%, except beside narrow peaks and in dips. Those at the Fermi level are averaged over about 0.1 eV, so beside a steep edge they take in its tail.", "The rest of the states lies in shells that aren't named, such as most elements' outer s, or in no orbital, as between the atoms. Most metals' empty p shells aren't projected on, so their neighbours' counts and shares take in part of that weight.", "These states are calculated without spin–orbit coupling, which would split Pt 5d."], "values": {"filled_shells": {"Pd 4d": {"electrons_per_atom": 9.4, "centre_eV": -2.56, "lower_mark_eV": -4.6, "upper_mark_eV": -0.6}, "Pt 5d": {"electrons_per_atom": 9.1, "centre_eV": -3.05, "lower_mark_eV": -5.2, "upper_mark_eV": -0.6}}, "states_at_the_fermi_level_per_eV_per_atom": 1.23, "mean_states_per_eV_per_atom_in_ranges_from_the_fermi_level": {"−1.5 to 0 eV": 1.47, "−0.3 to 0 eV": 1.37, "0 to 0.3 eV": 0.73, "0 to 1.5 eV": 0.38}, "shares_at_the_fermi_level_percent": {"Pd 4d": 66, "Pt 5d": 27, "the rest": 7}, "states_at_the_fermi_level_per_eV_per_atom_of_its_element": {"Pd 4d": 1.31, "Pt 5d": 1.46}}, "structure": {"cell": {"a": 4.775, "b": 6.239, "c": 7.315, "alpha": 94.76, "beta": 108.27, "gamma": 105.1}, "sites": [["Mg", "2i", 0.1541, 0.3085, 0.7693], ["Pd", "2i", 0.082, 0.1581, 0.3881], ["Pd", "2i", 0.2299, 0.4596, 0.1526], ["Pd", "2i", 0.3085, 0.6172, 0.5402], ["Pd", "2i", 0.4631, 0.9222, 0.3076], ["Pt", "1a", 0, 0, 0], ["Pt", "2i", 0.3845, 0.7723, 0.9235]], "relaxed_in": "r²SCAN", "starting_structure": "a calculated one from the Alexandria database"}, "ground_state": {"method": "r²SCAN", "program": "our DFT code", "energy_above_hull_meV_per_atom": 32, "magnetic_order": "none"}, "notes_on_the_results": {"notes": ["Within 1.5 eV of the Fermi level the density of states, per eV and atom and averaged over about 0.1 eV, is highest (1.74) at the lower end of that range. Within 1.5 eV of the Fermi level it is lowest (0.27) at +1.25 eV."]}, "run_times": {"this_property": ["Our DFT code, r²SCAN single point with density of states (13 atoms, 240 k-points, 1,650-point k-mesh for the density of states): 99 s on 16 vCPUs (AMD EPYC)."]}}